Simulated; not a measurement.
{"formula": "Sr(IO3)2·H2O", "space_group": "C2/c", "property": "band gap", "method": {"name": "HSE06, without phonons or spin–orbit coupling, but for the values that name the coupling", "program": "dft"}, "notes": ["HSE06's band edges were sought on its k-mesh, at points where the ground state's bands lie at or near their edges, and where its own levels pointed to a narrower gap. So a place that symmetry doesn't fix is usually taken from those bands, and is only rough.", "The change that spin–orbit coupling makes to the gap is from HSE06 made self-consistent with it.", "Coordinates of k are in the reciprocal axes of the conventional cell."], "values": {"band_gap_eV": 5.06, "gap_type": "indirect", "valence_top_at": "Γ", "conduction_bottom_at": "zone-boundary point k = (0.5, 0.5, 0)", "least_direct_gap_eV": 5.23, "least_direct_gap_at": "near k = (0.36, 0.36, 0)", "band_gap_with_spin_orbit_eV": 5.01, "least_direct_gap_with_spin_orbit_eV": 5.18}, "structure": {"cell": {"a": 13.26, "b": 7.738, "c": 8.906, "beta": 133.09}, "sites": [["Sr", "4e", 0, 0.1589, 0.25], ["H", "8f", 0.0269, 0.2384, 0.8618], ["I", "8f", 0.1889, 0.4674, 0.704], ["O", "4e", 0, 0.8338, 0.25], ["O", "8f", 0.0816, 0.3372, 0.0926], ["O", "8f", 0.1437, 0.0667, 0.621], ["O", "8f", 0.183, 0.4132, 0.5001]], "relaxed_in": "r²SCAN", "starting_structure": "a measured one from the Crystallography Open Database"}, "ground_state": {"method": "r²SCAN", "program": "dft", "energy_above_hull_meV_per_atom": 5, "band_gap_eV": 4.14, "band_gap_with_spin_orbit_eV": 4.09, "magnetic_order": "none"}, "notes_on_the_results": {"on_the_method": {"known_error": "In our tests on crystals other than halides to which it gave 4 to 6 eV, HSE06 missed 14 measured band gaps by 0.4 eV on average, nearly always too narrow, and 28 edges of absorption by as much, either way."}}, "run_times": {"this_property": ["HSE06 single point with band energies, 2 runs (24 atoms, 16 k-points): 18 s (bands at 1 k-point) and 28 s (bands at 4 k-points) on 16 vCPUs (AMD EPYC).", "HSE06+SOC single point with band energies (24 atoms, 16 k-points, bands at 1 k-point): 92 s on 32 vCPUs (AMD EPYC).", "Together these used 61 vCPU-minutes."]}}